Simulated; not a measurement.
{"formula": "BaMn3Cr4O12", "space_group": "Im-3", "property": "band gap", "method": {"name": "HSE06, without phonons or spin–orbit coupling", "program": "dft", "known_error": "In our tests HSE06 and r²SCAN disagreed on which magnets are half-metals, as on Co₂MnSi and Co₂FeSi, and we have no test of one spin's gap against measurement."}, "notes": ["HSE06 exaggerates a metal's splitting of the spins, and can make a half-metal of one that really has no such gap, or no moments.", "The calculation keeps the crystal's symmetry, so it could miss a gap that needs orbitals or charges to order, or atoms to pair.", "The remaining notes are on the crystal's structure and ground state.", "r²SCAN+U can choose the wrong magnetic order, or give one to a crystal that really has none."], "caution": "The crystal's structure or ground state is in some doubt; see the notes after the results.", "values": {"band_gap_eV": 0.0, "gap_of_one_spin_eV": 4.8, "sizes_of_the_largest_moments_within_atomic_spheres_μB": {"Mn": 3.4, "Cr": 2.35}}, "structure": {"cell": {"a": 7.433}, "sites": [["Ba", "2a", 0, 0, 0], ["Mn", "6b", 0, 0.5, 0.5], ["Cr", "8c", 0.25, 0.25, 0.25], ["O", "24g", 0, 0.1828, 0.3155]], "relaxed_in": "r²SCAN+U (U = 1.7 eV on Mn and 1 eV on Cr)", "starting_structure": "a calculated one from the Alexandria database"}, "ground_state": {"method": "r²SCAN+U", "program": "dft", "energy_above_hull_meV_per_atom": 54, "band_gap_eV": 0.0, "magnetic_order": "ferromagnetic", "kind_of_order_is_decided_in_this_method": false}, "notes_on_the_results": {"notes": ["It is a half-metal in HSE06: the minority spin has a gap of 4.80 eV, with the Fermi level about 1.3 eV above the gap's lower edge.", "In r²SCAN+U it is a half-metal too.", "The remaining notes are on the crystal's structure and ground state.", "The ground state's Fermi level lies about 0.2 eV below a gap of about 1.4 eV, with 1 hole between them for every 20 atoms.", "The crystal comes out as a metal with its U, which suits insulators: a U favours moments, and an order of charges or orbitals that would open a gap can be missed."]}, "run_times": {"this_property": ["HSE06 single point with band energies (20 atoms, 5×5×5 k-mesh, bands at 5 k-points, spin-polarised): 81 s on 16 vCPUs (AMD EPYC).", "HSE06 single point with band energies (20 atoms, 5×5×5 k-mesh, bands at 5 k-points, spin-polarised): 97 s on 32 vCPUs (Intel Xeon).", "PBEsol+U single point, 6 runs (20 atoms, 3×3×3 k-mesh, spin-polarised): 11 to 19 s each on 4 vCPUs (Intel Xeon), summing to 89 s.", "PBEsol+U search for the lowest filling of the orbitals (20 atoms, 3×3×3 k-mesh, spin-polarised, light settings): 28 s on 4 vCPUs (Intel Xeon).", "Together these used 81 vCPU-minutes."]}}